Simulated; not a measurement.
{"formula": "PdAsSe", "space_group": "P2_13", "property": "Bader charges", "method": {"name": "r²SCAN, with Bader's analysis of the density", "program": "our DFT code", "known_error": "In our tests on over 100 crystals, our DFT code's and VASP's mean charges of an element differed by 0.01 e in the median, and by about 0.3 e at most, in perchlorates, where our DFT code's match a calculation with all the electrons."}, "notes": ["A Bader charge is not an oxidation state: in a salt it's usually smaller, and in an alloy it also counts how the atoms share the space.", "Our own script averages the atoms' charges, and gives any maximum of the density on a bond between two like atoms of a non-metal or metalloid to those atoms.", "Electrons between the atoms, as in an electride, count as an atom's unless the density has a maximum there."], "caution": "The crystal's structure or ground state is in some doubt; see the notes after the results.", "values": {"mean_charges_e": {"Pd": 0.05, "As": 0.28, "Se": -0.33}, "mean_basin_volumes_Å3": {"Pd": 17.2, "As": 18.8, "Se": 22.0}}, "structure": {"cell": {"a": 6.142}, "sites": [["Pd", "4a", 0.2422, 0.2422, 0.2422], ["As", "4a", 0.6348, 0.6348, 0.6348], ["Se", "4a", 0.8628, 0.8628, 0.8628]], "relaxed_in": "r²SCAN", "starting_structure": "a measured one from the Crystallography Open Database"}, "ground_state": {"method": "r²SCAN", "program": "our DFT code", "energy_above_hull_meV_per_atom": 0, "magnetic_order": "none"}, "notes_on_the_results": {"notes": ["The remaining notes are on the crystal's structure and ground state.", "Learned potentials relaxed some other structures of this formula and put them higher, and DFT didn't calculate them, so one may still be lower."]}, "run_times": {"this_property": ["Our DFT code, r²SCAN single point with Bader charges (12 atoms, 432 k-points): 30 s on 4 vCPUs (AMD EPYC)."]}}